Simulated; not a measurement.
{"title": "First ligand exchange, on hydroxylated wurtzite ZnO(0001), with 5.6 bridging OH per nm²: MgCp₂ binds at O–H and loses Cp as CpH", "sort": "first ligand exchange", "process": "Steps of this sort occur in a precursor's half-cycle of atomic layer deposition. These molecules and this surface are one of many combinations that were calculated for comparison, and need not be a working process.", "equation": "O–H* + MgCp₂ → O–Mg(C₅H₅)* + CpH", "notation": "A star marks what is bound to the surface. Cp is cyclopentadienyl.", "surface": "hydroxylated wurtzite ZnO(0001), with 5.6 bridging OH per nm²", "molecules": ["MgCp₂, bis(cyclopentadienyl)magnesium", "CpH, cyclopentadiene"], "series": [{"series": "on several surfaces: MgCp₂ binds at X–H and loses Cp as CpH", "what_changes": "the surface", "here": "hydroxylated wurtzite ZnO(0001), with 5.6 bridging OH per nm²"}], "method": {"slab": "The slab was cut from the bulk crystal, with 4 bilayers, of which the lowest 2 are held. It has one OH for every two top Zn, at places that were sought with the learned potential PET-MAD and ranked in r²SCAN+rVV10. Its back has H on half of the O, which fills its bands. The cell has r²SCAN+rVV10's own lattice constants. The slab is undoped, so the field of the crystal's spontaneous polarisation isn't screened by carriers. For this record DFT relaxed all but the 54 held atoms of the slab's 114 (Zn₄₈H₁₂O₅₄), in a periodic cell of 11.17 by 11.17 Å at 120° (1.08 nm²) that is 30 Å high. Any DFT that went into making the slab beforehand, as for its lattice constants, was done in our DFT code, another plane-wave PAW code.", "dft": "Plane-wave PAW DFT in VASP 6.6.1, with a cutoff of 500 eV, the Γ point alone, Gaussian smearing of 0.01 eV and a dipole correction. Each gas is one molecule in a box, at the same cutoff. The PAW datasets are VASP's C_GW_new, H_GW, Mg, O_GW_new and Zn_GW, whose projectors are applied in real space on slabs. Structures were converged on r²SCAN+rVV10's own forces, to 0.03 eV/Å unless a doubt says otherwise, by our optimiser, in which a learned potential only chooses the next point. Each energy is then a single point from a fresh start, with its total moment held at a whole number. Where a closed shell on a slab had orbitals that polarise easily, or a narrow gap, a start with opposed moments was tried too, and a triplet if that won, if the gap was narrow or, in r²SCAN+rVV10, if one atom had filled and empty levels close together. A molecule with a small gap was tried at other total moments. Other methods began from r²SCAN+rVV10's moments, and on a slab kept an open shell's total. The lowest state is given, and that search can miss a lower one. The values in HSE06-D3(BJ), rev-vdW-DF2 and RPBE are such single points on r²SCAN+rVV10's structures, and not those methods' own minima or saddles. RPBE has no dispersion term, so can put a state that dispersion binds, as it does a large adsorbed molecule, far too high. The values on a finer k-mesh are single points on the same structures. Short launches in RPBE start each run, seed its spins, and print the charges of r²SCAN+rVV10's orbitals, which they then hold still. Their energies and forces, of which VASP can warn, aren't used.", "search": "Paths were searched with the potential PET-MAD (PET-MAD-S 1.6, learned from r²SCAN without spin), with D3(BJ) added. From 16 choices of reacting atoms it relaxed 209 poses with the bonds half made, tried to climb from 32 of them to saddles, and drove the bonds from 20 other starts, and found 35 paths, repeats included. The choices were of these sorts: at an OH bonded to three Zn, with that group's own hydrogen; at an OH bonded to three Zn, with the proton of a neighbour, an OH bonded to three Zn; at an O atom bonded to four Zn, with the proton of a neighbour, an OH bonded to three Zn; at an OH bonded to three Zn, with that group's own hydrogen, from a start that also touches an O atom bonded to four Zn; at an OH bonded to three Zn, with that group's own hydrogen, from a start that also touches an OH bonded to three Zn. A second learned potential made 191 further searches for saddles and relaxed 200 poses of the adsorbed gas. 9 of the lowest paths were then tried in DFT. The record gives one that runs downhill from the gas if there is one, and otherwise the lowest, preferring those without side reactions. Each saddle has a negative curvature in DFT, and was followed down on both sides. A lower path, or another reaction altogether, may exist. Any barrier between the gas and the path's start wasn't searched for in DFT.", "zero_point_terms": "They are harmonic, from the vibrations of 20 atoms at and around the reacting bonds, with all the others held. Each is for r²SCAN+rVV10's own states, and needn't suit a method whose value is between others. None is given for a value whose free molecule isn't wholly among those atoms. DFT's are from central differences of 0.03 Å, which soften the turning of an X–H, so that a free H₂'s or HF's reads up to about 200i cm⁻¹. "}, "known_errors": ["This sort of step missed our check against measurements. Against 4 measured apparent activation energies, of silanes with silica's OH and of water with Al–CH₃, with zero-point terms added, r²SCAN+rVV10 was off by 0.27 eV on average (31% of their mean size), and too low in 2. On the same structures the error was 0.26 eV (30%) in HSE06-D3(BJ), 0.28 eV (33%) in rev-vdW-DF2, 0.48 eV (56%) in RPBE. Of 5 differences over 0.3 eV between those cases, r²SCAN+rVV10 had the right sign in 3, and was off by 0.45 eV (55%) on average. One reference was measured in supercritical CO₂, and one is our slope through two measured rates. No barrier of a metal precursor, or on a nitride, was checked. As a rough test of energies, one molecule's ligand exchanges in r²SCAN+rVV10 released this share of a whole cycle's measured heat, which includes the film's condensation: 72% for Al₂O₃. These checks, and any counts of repeated searches, are from calculations in our DFT code, another code. On our DFT code's structures for 81 cases, VASP's barriers and energies differed from that code's by a mean 0.016 eV in r²SCAN+rVV10 (1.4% of their mean size), by 0.009 eV or less in HSE06-D3(BJ) and RPBE (under 1%), and by 0.031 eV in rev-vdW-DF2 (3%). In the 38 quickest of 64 cases that were repeated whole, r²SCAN+rVV10's values differed by a median 0.013 eV (1%). But three of those searches ended with another path or site, and had values up to fourfold, or 1.5 eV, apart.", "In 97 random steps of this kind, searched with one potential, a second search with twice the tries found a path more than 0.1 eV lower, or one with no barrier, in 16, where barriers averaged 0.9 eV. Three slower ones hadn't ended, and neither search can find a mechanism that wasn't among its routes.", "In our DFT code, a finer k-mesh moved barriers and reaction energies by under 0.01 eV on average (under 1%), and by 0.17 eV at most.", "Energies are electronic ones, extrapolated to no smearing, with no zero-point, thermal or entropy terms and no spin–orbit coupling. They hold for this slab and coverage, and the slab's size wasn't varied for this case."], "doubts": ["Some of these results are doubtful; see the notes after them."], "reacting_bonds": {"site_and_mechanism": "at an OH bonded to three Zn, with the proton of a neighbour, an OH bonded to three Zn", "bonds_to_form": ["H109–C116", "Mg115–O106"], "bonds_to_break": ["O103–H109"], "bonds_free_to_break_or_stay": ["Mg115–C116", "Mg115–C117", "Mg115–C118", "Mg115–C119", "Mg115–C120"]}, "outcome": "One saddle was found on the path. The path's largest rise is from the adsorbed complex to the products apart.", "values": [{"quantity": "barrier", "definition": "The energy of the saddle less that of the adsorbed complex. The path itself starts 0.06 eV above the latter, and no barrier between those two was calculated.", "eV": null, "withheld_because": ["In the adsorbed complex, Mg115–C116, Mg115–C117, Mg115–C118 and Mg115–C120 parted, so that isn't a state of the whole gas."]}, {"quantity": "saddle's energy from the gas", "definition": "The energy of the saddle less that of the reactants apart. It's negative where the saddle lies below the gas's level.", "eV": {"r²SCAN+rVV10": -1.34, "HSE06-D3(BJ)": -1.37, "rev-vdW-DF2": -1.16, "RPBE": 0.53, "r²SCAN+rVV10 on a finer k-mesh": -1.35}, "agreement": "The slab's 3 methods with dispersion agree on the sign, and span 0.21 eV, or 16% of r²SCAN+rVV10's value. RPBE, without dispersion, has the opposite sign to r²SCAN+rVV10."}, {"quantity": "reverse barrier", "definition": "The energy of the saddle less that of the path's end.", "eV": {"r²SCAN+rVV10": 0.32, "HSE06-D3(BJ)": 0.36, "rev-vdW-DF2": 0.34, "RPBE": 0.47, "r²SCAN+rVV10 on a finer k-mesh": 0.32}, "agreement": "The slab's 3 methods with dispersion span 0.04 eV, or 12% of r²SCAN+rVV10's value.", "zero_point_term_to_add_eV": {"r²SCAN+rVV10": -0.13}}, {"quantity": "largest rise", "definition": "Each method's own largest rise from one state to a later one, between the reactants and the products, among the states that it calculated. In r²SCAN+rVV10 it's from the adsorbed complex to the products apart.", "eV": null, "withheld_because": ["In the adsorbed complex, Mg115–C116, Mg115–C117, Mg115–C118 and Mg115–C120 parted, so that isn't a state of the whole gas."]}, {"quantity": "adsorption energy", "definition": "The energy of the adsorbed complex less that of the reactants apart. In that state a ligand has largely left its centre, so the gas isn't merely adsorbed. Only places near the reacting sites were searched.", "eV": null, "withheld_because": ["In the adsorbed complex, Mg115–C116, Mg115–C117, Mg115–C118 and Mg115–C120 parted, so that isn't a state of the whole gas."]}, {"quantity": "reaction energy", "definition": "The energy of the products apart less that of the reactants apart. It's negative where the step releases energy. The surface after was relaxed from this path's end, and may not be in its lowest form.", "eV": {"r²SCAN+rVV10": -0.88, "HSE06-D3(BJ)": -1.01, "rev-vdW-DF2": -0.94, "RPBE": -0.49, "r²SCAN+rVV10 on a finer k-mesh": -0.88}, "agreement": "The slab's 3 methods with dispersion agree on the sign, and span 0.13 eV, or 15% of r²SCAN+rVV10's value. RPBE, without dispersion, has the same sign as r²SCAN+rVV10."}, {"quantity": "reaction energy before anything leaves", "definition": "The energy of the path's end less that of the reactants apart.", "eV": {"r²SCAN+rVV10": -1.66, "HSE06-D3(BJ)": -1.73, "rev-vdW-DF2": -1.51, "RPBE": 0.05, "r²SCAN+rVV10 on a finer k-mesh": -1.67}, "agreement": "The slab's 3 methods with dispersion agree on the sign, and span 0.22 eV, or 13% of r²SCAN+rVV10's value. RPBE, without dispersion, has the opposite sign to r²SCAN+rVV10."}, {"quantity": "desorption energy of what leaves", "definition": "The energy of the products apart less that of the path's end. It includes the surface's relaxation afterwards, and no barrier to it was searched for.", "eV": {"r²SCAN+rVV10": 0.78, "HSE06-D3(BJ)": 0.72, "rev-vdW-DF2": 0.57, "RPBE": -0.54, "r²SCAN+rVV10 on a finer k-mesh": 0.78}, "agreement": "The slab's 3 methods with dispersion agree on the sign, and span 0.21 eV, or 27% of r²SCAN+rVV10's value. RPBE, without dispersion, has the opposite sign to r²SCAN+rVV10.", "zero_point_term_to_add_eV": {"r²SCAN+rVV10": -0.02}}], "rate_constants": {"about": "log₁₀ of rates in s⁻¹ over one saddle at one site, by harmonic transition-state theory. Each takes its method's energies, and r²SCAN+rVV10's quantum vibrations of the atoms that the zero-point terms cover, with those under 50 cm⁻¹ raised to that. The spread is that of the methods with dispersion. It isn't the whole error, since tunnelling, other paths, anharmonic motion and the other atoms' entropy are left out. None is given where a barrier is too low for the theory, or from a molecule that the method binds by under 3kT. They haven't been checked against measurements, and aren't rates of growth or etching.", "tables": [{"of": "Backwards from the path's end over the saddle. The molecule can desorb instead, so this doesn't rank gases by how readily they react.", "rates": [{"celsius": 100, "log10_per_second": {"r²SCAN+rVV10": 9.9, "HSE06-D3(BJ)": 9.4, "rev-vdW-DF2": 9.6, "RPBE": null}, "spread_in_decades": 0.5}, {"celsius": 200, "log10_per_second": {"r²SCAN+rVV10": 10.5, "HSE06-D3(BJ)": 10.0, "rev-vdW-DF2": 10.2, "RPBE": null}, "spread_in_decades": 0.5}, {"celsius": 300, "log10_per_second": {"r²SCAN+rVV10": 10.8, "HSE06-D3(BJ)": 10.5, "rev-vdW-DF2": 10.6, "RPBE": null}, "spread_in_decades": 0.3}, {"celsius": 400, "log10_per_second": {"r²SCAN+rVV10": 11.1, "HSE06-D3(BJ)": 10.8, "rev-vdW-DF2": 10.9, "RPBE": null}, "spread_in_decades": 0.3}]}]}, "notes": ["A separate search over sites and conformers found no product of this equation alone that lies more than 0.05 eV below this path's.", "HSE06-D3(BJ)'s exact exchange is on VASP's coarser grid (PRECFOCK = Fast). "], "states": {"about": "All of these are r²SCAN+rVV10's, unless a key names another method. An atom's number is its place in the cell, and a bonded neighbour is any atom within about 1.3 times the sum of the covalent radii, which at a saddle can be a mere contact. Energies count from the surface before the step, with any arriving gas far away. An imaginary wavenumber is from DFT's curvature along a direction that the optimiser's model gave, so its size is roughly a lower limit. Stiff vibrations are the harmonic ones above 1300 cm⁻¹, of the atoms around the reacting bonds alone. A slab's gap and edges are those of the whole thin slab at its k-points, surface states and underside included, so they aren't the material's own. Where a molecule has no bound empty level, its LUMO is a state of its box. The dipole is the whole cell's, and is positive where its positive end is on top. Bader's charges are from VASP's smooth valence density, in basins that critic2 found, and in tests lay up to 0.23 e from those of our DFT code (about 6% of Si's, and 10% of H's). Bader's charges are left out where their basins were doubtful, and on a slab with covalent bonds between like atoms, where their signs can mislead. Hirshfeld's are on another scale, and are usually several times smaller. ", "in_order": [{"state": "the surface before the step", "is": "a minimum", "lengths_Å": {"O103–H109": 0.96}, "stiff_vibrations_per_cm": [3817, 3818], "bonded_neighbours_Å": {"O103": "H109 0.96, Zn97 2.10, Zn92 2.20, Zn95 2.20", "O106": "H112 0.96, Zn102 2.10, Zn92 2.20, Zn94 2.21", "H109": "O103 0.96"}, "bader_charges_e": {"O103": -1.31, "O106": -1.31, "H109": 0.61}, "hirshfeld_charges_e": {"O103": -0.34, "O106": -0.34, "H109": 0.11}, "gap_eV": {"r²SCAN+rVV10": 1.53, "HSE06-D3(BJ)": 2.83}, "band_edges_from_the_vacuum_eV": {"r²SCAN+rVV10": {"highest_filled": -4.21, "lowest_empty": -2.67}, "HSE06-D3(BJ)": {"highest_filled": -5.0, "lowest_empty": -2.18}}, "dipole_e_Å": 0.35}, {"state": "the arriving gas", "is": "a molecule of MgC₁₀H₁₀", "lengths_Å": {"Mg115–C116": 2.32, "Mg115–C117": 2.32, "Mg115–C118": 2.32, "Mg115–C119": 2.32, "Mg115–C120": 2.32}, "bonded_neighbours_Å": {"Mg115": "10 C at 2.32 to 2.32", "C116": "H121 1.08, C117 1.42, C120 1.42, Mg115 2.32", "C117": "H122 1.08, C118 1.42, C116 1.42, Mg115 2.32", "C118": "H123 1.08, C117 1.42, C119 1.42, Mg115 2.32", "C119": "H124 1.08, C118 1.42, C120 1.42, Mg115 2.32", "C120": "H125 1.08, C116 1.42, C119 1.42, Mg115 2.32"}, "hirshfeld_charges_e": {"Mg115": 0.47, "C116": -0.1, "C117": -0.1, "C118": -0.1, "C119": -0.1, "C120": -0.1}, "homo_lumo_gap_eV": {"r²SCAN+rVV10": 5.28, "HSE06-D3(BJ)": 5.42}}, {"state": "the adsorbed complex", "is": "a minimum off the path, which may lie at another site", "lengths_Å": {"Mg115–C116": 3.68, "Mg115–C117": 3.81, "Mg115–C118": 3.13, "Mg115–C119": 2.43, "Mg115–C120": 2.87, "Mg115–O103": 1.95, "Mg115–O106": 1.98}, "bonded_neighbours_Å": {"O103": "H109 0.97, Zn97 1.94, Mg115 1.95", "O106": "H112 0.96, Zn102 1.95, Mg115 1.98", "Mg115": "O103 1.95, O106 1.98, C126 2.40, C127 2.42, C119 2.43, C130 2.43, C128 2.46, C129 2.47", "C116": "H121 1.08, C120 1.39, C117 1.43", "C117": "H122 1.09, C116 1.43, C118 1.44, Zn92 2.18", "C118": "H123 1.08, C119 1.40, C117 1.44", "C119": "H124 1.09, C118 1.40, C120 1.43, Mg115 2.43", "C120": "H125 1.08, C116 1.39, C119 1.43"}, "hirshfeld_charges_e": {"O103": -0.34, "O106": -0.35, "Mg115": 0.41, "C116": -0.09, "C117": -0.12, "C118": -0.07, "C119": -0.1, "C120": -0.07}, "gap_eV": {"r²SCAN+rVV10": 0.99, "HSE06-D3(BJ)": 1.81}, "dipole_e_Å": -0.74, "other_bonds_since_the_reactants": "Zn92–C117 and O103–Mg115 formed, and Zn92–O103, Zn92–O106, Zn93–O107, Zn94–O106 and Zn95–O103 parted"}, {"state": "the path's start", "is": "a minimum", "energy_eV": -2.33, "lengths_Å": {"H109–C116": 2.84, "Mg115–O106": 1.95, "O103–H109": 0.96, "Mg115–C116": 3.67, "Mg115–C117": 3.71, "Mg115–C118": 3.03, "Mg115–C119": 2.42, "Mg115–C120": 2.93}, "other_bonds_since_the_reactants": "Zn92–C117 and O103–Mg115 formed, and Zn91–O105, Zn92–O106, Zn94–O106 and Zn95–O103 parted"}, {"state": "the saddle", "is": "a saddle", "energy_eV": -1.34, "lengths_Å": {"H109–C116": 1.3, "Mg115–O106": 1.96, "O103–H109": 1.4, "Mg115–C116": 3.23, "Mg115–C117": 3.64, "Mg115–C118": 3.3, "Mg115–C119": 2.65, "Mg115–C120": 2.68}, "angles_deg": {"O103–H109–C116": 166, "Mg115–C116–H109": 44, "C116–Mg115–O106": 112, "C117–Mg115–O106": 88, "C118–Mg115–O106": 76, "C119–Mg115–O106": 92, "C120–Mg115–O106": 119}, "imaginary_wavenumber_per_cm": 921, "bonded_neighbours_Å": {"O103": "Mg115 1.98, Zn92 2.05, Zn97 2.15", "O106": "H112 0.97, Mg115 1.96, Zn102 1.97", "H109": "C116 1.30", "Mg115": "O106 1.96, O103 1.98, C126 2.41, C130 2.42, C127 2.45, C129 2.46, C128 2.47, C119 2.65, C120 2.68", "C116": "H121 1.09, H109 1.30, C120 1.46, C117 1.46", "C117": "H122 1.08, C118 1.37, C116 1.46", "C118": "H123 1.08, C117 1.37, C119 1.44", "C119": "H124 1.08, C120 1.38, C118 1.44, Mg115 2.65", "C120": "H125 1.08, C119 1.38, C116 1.46, Mg115 2.68"}, "hirshfeld_charges_e": {"O103": -0.37, "O106": -0.36, "H109": 0.04, "Mg115": 0.4, "C116": -0.1, "C117": -0.07, "C118": -0.07, "C119": -0.07, "C120": -0.05}, "gap_eV": {"r²SCAN+rVV10": 1.44, "HSE06-D3(BJ)": 2.3}, "dipole_e_Å": -0.38, "other_bonds_since_the_reactants": "O103–Mg115 formed, and Zn91–O105, Zn92–O106 and Zn94–O106 parted"}, {"state": "the path's end", "is": "a minimum", "energy_eV": -1.66, "lengths_Å": {"H109–C116": 1.1, "Mg115–O106": 1.97, "O103–H109": 2.67, "Mg115–C116": 3.61, "Mg115–C117": 3.91, "Mg115–C118": 3.45, "Mg115–C119": 2.7, "Mg115–C120": 2.8}, "bonded_neighbours_Å": {"O103": "Mg115 1.93, Zn92 2.04, Zn97 2.05, Zn95 2.15", "O106": "H112 0.97, Mg115 1.97, Zn102 2.00", "H109": "C116 1.10", "Mg115": "O103 1.93, O106 1.97, C130 2.43, C126 2.43, C129 2.44, C128 2.44, C127 2.45, C119 2.70", "C116": "H121 1.10, H109 1.10, C120 1.49, C117 1.49", "C117": "H122 1.08, C118 1.35, C116 1.49", "C118": "H123 1.08, C117 1.35, C119 1.46", "C119": "H124 1.09, C120 1.35, C118 1.46, Mg115 2.70", "C120": "H125 1.08, C119 1.35, C116 1.49"}, "hirshfeld_charges_e": {"O103": -0.43, "O106": -0.35, "H109": 0.05, "Mg115": 0.39, "C116": -0.07, "C117": -0.05, "C118": -0.05, "C119": -0.04, "C120": -0.03}, "gap_eV": {"r²SCAN+rVV10": 1.56, "HSE06-D3(BJ)": 2.52}, "dipole_e_Å": -0.13, "other_bonds_since_the_reactants": "O103–Mg115 formed, and Zn91–O105, Zn92–O106 and Zn94–O106 parted"}, {"state": "the surface after the step", "is": "a minimum", "lengths_Å": {"Mg115–O106": 1.95}, "stiff_vibrations_per_cm": [3666], "bonded_neighbours_Å": {"O103": "Mg115 1.91, Zn92 2.04, Zn97 2.06, Zn95 2.15", "O106": "H112 0.97, Mg115 1.95, Zn102 2.01", "Mg115": "O103 1.91, O106 1.95, C127 2.35, C126 2.36, C128 2.39, C130 2.39, C129 2.41"}, "hirshfeld_charges_e": {"O103": -0.43, "O106": -0.36, "Mg115": 0.43}, "gap_eV": {"r²SCAN+rVV10": 1.5, "HSE06-D3(BJ)": 2.47}, "band_edges_from_the_vacuum_eV": {"r²SCAN+rVV10": {"highest_filled": -5.27, "lowest_empty": -3.77}, "HSE06-D3(BJ)": {"highest_filled": -5.78, "lowest_empty": -3.31}}, "dipole_e_Å": -0.32, "other_bonds_since_the_reactants": "O103–Mg115 formed, and Zn91–O105, Zn92–O106 and Zn94–O106 parted"}, {"state": "the leaving gas", "is": "a molecule of C₅H₆", "lengths_Å": {"H109–C116": 1.1}, "bonded_neighbours_Å": {"H109": "C116 1.10", "C116": "H121 1.10, H109 1.10, C117 1.49, C120 1.50", "C117": "H122 1.08, C118 1.35, C116 1.49", "C118": "H123 1.08, C117 1.35, C119 1.46", "C119": "H124 1.08, C120 1.35, C118 1.46", "C120": "H125 1.08, C119 1.35, C116 1.50"}, "hirshfeld_charges_e": {"H109": 0.06, "C116": -0.07, "C117": -0.05, "C118": -0.06, "C119": -0.06, "C120": -0.05}, "homo_lumo_gap_eV": {"r²SCAN+rVV10": 4.14, "HSE06-D3(BJ)": 4.99}}]}, "structures": {"about": "Positions in Å of the reacting groups and the atoms that hold them, with the vacuum along +z. The slab is periodic in its plane, so two bonded atoms may be printed a cell apart. The minima and saddles are r²SCAN+rVV10's.", "the path's start": "Zn92 0.81 8.13 15.79; Zn95 0.77 11.42 15.41; Zn97 -1.86 9.55 15.33; Zn102 -1.98 6.46 15.38; O103 -0.83 9.29 17.00; O106 -1.75 6.42 17.31; H109 -0.56 10.09 17.46; H112 -1.31 5.58 17.49; Mg115 -1.50 8.03 18.39; C116 1.97 9.23 18.42; C117 2.13 8.06 17.60; C118 1.35 7.02 18.19; C119 0.69 7.55 19.31; C120 1.08 8.92 19.44; H121 2.46 10.18 18.26; H122 3.01 7.88 16.99; H123 1.33 5.98 17.88; H124 0.11 6.98 20.03; H125 0.75 9.59 20.22; C126 -3.22 7.75 20.00; C127 -2.32 8.69 20.56; C128 -2.40 9.88 19.80; C129 -3.34 9.68 18.77; C130 -3.85 8.36 18.89; H131 -3.40 6.75 20.36; H132 -1.71 8.53 21.44; H133 -1.84 10.79 19.99; H134 -3.60 10.40 18.00; H135 -4.57 7.89 18.23", "the saddle": "Zn92 0.77 8.13 15.54; Zn95 0.68 11.25 15.60; Zn97 -1.78 9.58 15.37; Zn102 -1.97 6.46 15.39; O103 -0.17 9.45 16.79; O106 -1.17 6.64 17.19; H109 0.95 9.60 17.63; H112 -1.00 5.74 17.51; Mg115 -1.10 8.34 18.15; C116 1.93 9.42 18.47; C117 2.53 8.22 17.92; C118 1.94 7.12 18.50; C119 1.04 7.58 19.52; C120 1.09 8.96 19.56; H121 2.46 10.37 18.52; H122 3.31 8.20 17.16; H123 2.11 6.08 18.24; H124 0.45 6.94 20.17; H125 0.55 9.60 20.24; C126 -2.93 7.97 19.67; C127 -2.16 9.00 20.26; C128 -2.22 10.14 19.42; C129 -3.05 9.82 18.32; C130 -3.49 8.48 18.48; H131 -3.08 6.98 20.07; H132 -1.62 8.93 21.19; H133 -1.73 11.09 19.59; H134 -3.32 10.49 17.51; H135 -4.14 7.91 17.81", "the path's end": "Zn92 0.74 8.15 15.54; Zn95 0.63 11.19 15.68; Zn97 -1.78 9.59 15.35; Zn102 -1.95 6.47 15.39; O103 -0.24 9.51 16.71; O106 -1.08 6.70 17.17; H109 1.99 10.10 18.05; H112 -0.97 5.80 17.52; Mg115 -1.08 8.45 18.08; C116 2.35 9.34 18.77; C117 2.82 8.10 18.07; C118 2.06 7.06 18.45; C119 1.07 7.52 19.42; C120 1.22 8.85 19.62; H121 3.14 9.81 19.36; H122 3.67 8.08 17.39; H123 2.15 6.03 18.11; H124 0.35 6.87 19.93; H125 0.66 9.47 20.30; C126 -2.84 7.93 19.67; C127 -2.04 8.93 20.27; C128 -2.16 10.11 19.51; C129 -3.05 9.84 18.43; C130 -3.47 8.49 18.54; H131 -2.96 6.91 20.02; H132 -1.47 8.81 21.18; H133 -1.67 11.05 19.71; H134 -3.34 10.55 17.67; H135 -4.14 7.97 17.87"}, "notes_on_the_results": {"doubts": ["The path starts where Mg115–C116, Mg115–C117 and Mg115–C118 parted already. No path up to there was converged, so a higher saddle may come first."]}, "run_times": ["search for the step's paths with the learned potential PET-MAD and D3(BJ) (135 atoms): 7,962 s on 16 vCPUs (AMD EPYC).", "first guesses at the step's saddles with the learned potential PET-MAD and D3(BJ) (135 atoms): 594 s on 16 vCPUs (AMD EPYC).", "searches for saddles and their ends with a learned potential, and not DFT, 3 runs (135 atoms): 51 to 669 s each on one shared H100.", "turning groups about their bonds, with no energies: 2 s on 4 vCPUs (AMD EPYC).", "relaxations with a learned potential, and not DFT, 2 runs (124 to 135 atoms): 37 to 38 s each on one shared H100.", "checks of the proposed structures with the learned potential PET-MAD and D3(BJ), 2 runs (135 atoms): 48 to 515 s each on 8 vCPUs (AMD EPYC, Intel Xeon).", "r²SCAN+rVV10 relaxation in VASP, with the learned potential PET-MAD choosing the steps, 12 runs (114 to 135 atoms): 786 to 3,625 s each on 32 vCPUs (AMD EPYC, Intel Xeon).", "r²SCAN+rVV10 single point in VASP, after a rough start in RPBE, 20 runs (114 to 135 atoms): 590 to 2,308 s each on 32 vCPUs (AMD EPYC, Intel Xeon).", "r²SCAN+rVV10 relaxation of a molecule in VASP, with the learned potential PET-MAD choosing the steps, 4 runs (11 to 21 atoms): 136 to 1,974 s each on 8 vCPUs (AMD EPYC, Intel Xeon).", "r²SCAN+rVV10 single point of a molecule in VASP, after a rough start in RPBE, 5 runs (11 to 21 atoms): 74 to 252 s each on 8 vCPUs (AMD EPYC, Intel Xeon).", "r²SCAN+rVV10 search for saddles and their ends in VASP, with the learned potential PET-MAD choosing the steps, 3 runs (135 atoms): 20,055 to 78,818 s each on 32 vCPUs (AMD EPYC).", "search for the lowest product with the learned potential PET-MAD and D3(BJ) (135 atoms): 533 s on 16 vCPUs (AMD EPYC).", "relaxations with the learned potential PET-MAD and D3(BJ) (124 atoms): 117 s on 16 vCPUs (AMD EPYC).", "rev-vdW-DF2 single point of a molecule in VASP, after a rough start in RPBE, 2 runs (11 to 21 atoms): 155 to 194 s each on 8 vCPUs (AMD EPYC, Intel Xeon).", "RPBE single point of a molecule in VASP, after a rough start in RPBE, 2 runs (11 to 21 atoms): 50 to 142 s each on 8 vCPUs (AMD EPYC).", "HSE06-D3(BJ) single point of a molecule in VASP, after a rough start in RPBE, 2 runs (11 to 21 atoms): 106 to 111 s each on 8 vCPUs (AMD EPYC, Intel Xeon).", "rev-vdW-DF2 single point in VASP, after a rough start in RPBE, 5 runs (114 to 135 atoms): 630 to 966 s each on 16 vCPUs (AMD EPYC, Intel Xeon).", "RPBE single point in VASP, after a rough start in RPBE, 5 runs (114 to 135 atoms): 535 to 787 s each on 16 vCPUs (AMD EPYC, Intel Xeon).", "HSE06-D3(BJ) single point in VASP, after a rough start in RPBE, 5 runs (114 to 135 atoms): 880 to 1,213 s each on 32 vCPUs (AMD EPYC, Intel Xeon).", "r²SCAN+rVV10 force constants by finite differences in VASP, 5 runs (114 to 135 atoms): 15,697 to 63,145 s each on 32 vCPUs (AMD EPYC, Intel Xeon).", "r²SCAN+rVV10 force constants by finite differences in VASP, 2 runs (11 to 21 atoms): 1,972 to 4,943 s each on 8 vCPUs (AMD EPYC, Intel Xeon)."]}